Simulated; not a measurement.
{"formula": "Sr2RhPdGa4", "space_group": "Amm2", "property": "relaxed structure and formation energy", "method": {"name": "r²SCAN", "program": "dft", "known_error": "On alloys and other crystals with few anions or none in our tests, it missed measured formation enthalpies by 0.05 eV per atom and volumes by 1.5% on average. Its competing phases and elements may have used any of our builds. Put on one zero, their energies agreed within 0.13 meV per atom in nine of ten, but about one magnetic run in fifty ended in another state."}, "notes": ["A learned potential took the relaxation's first steps, and DFT finished it. No distortion of lower symmetry was looked for, except any that an order of spins or orbitals brings, so the crystal may be unstable against one.", "The hull is built from a list of measured and predicted phases of these elements, in the same method. Most of those were relaxed by a learned potential and then loosely by DFT, which in a few left the potential's cell as it was.", "In our tests the cohesive energies of 22 transition metals missed by 0.4 eV per atom on average, and a compound carries its elements' errors in proportion.", "The states at the Fermi level are averaged over about 0.1 eV.", "A label such as Sr1 counts that element's sites, in the structure's order.", "Our list of phases has no other structure of this formula, so none was compared."], "structure": {"cell": {"a": 7.337, "b": 4.198, "c": 11.173}, "sites": [["Sr", "2a", 0, 0, 0], ["Sr", "2b", 0.5, 0, 0.1048], ["Rh", "2a", 0, 0, 0.2693], ["Pd", "2b", 0.5, 0, 0.8327], ["Ga", "4c", 0.1872, 0, 0.7256], ["Ga", "4c", 0.3039, 0, 0.3793]], "relaxed_in": "r²SCAN", "before_relaxation": {"source": "a calculated one from the Open Quantum Materials Database", "space_group": "Amm2", "cell": {"a": 7.383, "b": 4.252, "c": 11.088}, "sites": [["Sr", "2a", 0, 0, 0], ["Sr", "2b", 0.5, 0, 0.1138], ["Rh", "2a", 0, 0, 0.2724], ["Pd", "2b", 0.5, 0, 0.8395], ["Ga", "4c", 0.1884, 0, 0.724], ["Ga", "4c", 0.3035, 0, 0.3891]]}}, "values": {"formation_energy_eV_per_atom": -0.657, "energy_above_hull_meV_per_atom": 50, "cohesive_energy_eV_per_atom": 3.72, "band_gap_eV": 0.0, "states_at_fermi_level_per_eV_per_atom": 0.45, "unenhanced_sommerfeld_coefficient_mJ_per_K2_per_mol_of_atoms": 1.05, "density_g_per_cm3": 6.4, "volume_Å3_per_atom": 21.51, "magnetic_order": "none", "dimensions_of_bonding": 3, "is_polar": true, "nearest_neighbours_Å": {"Rh–Ga": 2.55, "Pd–Ga": 2.59, "Sr–Rh": 3.01, "Sr–Pd": 3.04}, "neighbours": {"Sr1": "3 Rh (1 at 3.01 and 2 at 3.32 Å), 10 Ga (4 at 3.35, 2 at 3.36 and 4 at 3.56 Å) and 2 Sr at 3.85 Å", "Sr2": "3 Pd (1 at 3.04 and 2 at 3.30 Å), 10 Ga (6 at 3.39 and 4 at 3.58 Å) and 2 Sr at 3.85 Å", "Rh": "6 Ga (2 at 2.55 and 4 at 2.56 Å) and 3 Sr (1 at 3.01 and 2 at 3.32 Å)", "Pd": "6 Ga (2 at 2.59 and 4 at 2.60 Å) and 3 Sr (1 at 3.04 and 2 at 3.30 Å)", "Ga1": "2 Rh at 2.56 Å, 1 Pd at 2.59 Å, 3 Ga (1 at 2.75 and 2 at 2.84 Å) and 5 Sr (1 at 3.36, 2 at 3.39 and 2 at 3.56 Å)", "Ga2": "1 Rh at 2.55 Å, 2 Pd at 2.60 Å, 3 Ga (2 at 2.84 and 1 at 2.88 Å) and 5 Sr (2 at 3.35, 1 at 3.39 and 2 at 3.58 Å)"}, "lowest_mixture_of_other_formulas": [{"formula": "SrGa2", "space_group": "P6/mmm", "share_of_atoms": 0.438, "formation_energy_eV_per_atom": -0.602, "structure_is_from": "the Materials Project"}, {"formula": "SrRh2Ga2", "space_group": "Fddd", "share_of_atoms": 0.312, "formation_energy_eV_per_atom": -0.768, "structure_is_from": "the Materials Project"}, {"formula": "SrPd3Ga2", "space_group": "P6/mmm", "share_of_atoms": 0.25, "formation_energy_eV_per_atom": -0.812, "structure_is_from": "OQMD"}], "energy_above_that_mixture_meV_per_atom": 50}, "notes_on_the_results": {"notes": ["The formation energy is relative to fcc Sr (ferromagnetic in r²SCAN, unlike the real metal; the moments lower that metal by about 8 meV per Sr atom), fcc Rh, fcc Pd (ferromagnetic in r²SCAN, unlike the real metal; the moments lower that metal by about 10 meV per Pd atom) and α-Ga.", "No moments survive from a start with parallel spins."]}, "run_times": {"relaxation_and_ground_state": ["The learned potential PET-MAD, first guess at the structure, which DFT may not use (8 atoms): 16 s on 4 vCPUs (Intel Xeon).", "r²SCAN single point, 4 runs (8 atoms): from 13 s (48 k-points, spin-polarised) to 32 s (540 k-points) on 4 vCPUs (AMD EPYC), summing to 80 s.", "r²SCAN relaxation, 2 runs (8 atoms, 5 steps): 12 s (240 k-points) and 15 s (540 k-points) on 16 vCPUs (AMD EPYC).", "r²SCAN single point with band energies (8 atoms, 300 k-points, bands at 244 k-points): 18 s on 16 vCPUs (AMD EPYC).", "Together these used 18 vCPU-minutes."]}}